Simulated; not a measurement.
{"step": "Al(CH2CHCH2)(C2H5)* → Al(CH2CHCH2)* + C2H5*", "face": "Ni₂Al₃(10-11)", "about": "Part of a network of reactions for the thermal atomic layer deposition of Ni2Al3 on itself. The slab was cut from the crystal at rev-vdW-DF2's lattice (a = 4.023, c = 4.895 Å), and is 8.5 Å thick, with its lowest 56% of atoms held and Al outermost. In rev-vdW-DF2 it had the lowest surface energy of 27 endings of 9 low-index faces that aren't polar, each in its smallest cell, at chemical potentials midway between those of the film's equilibria with its two neighbouring solids. In rev-vdW-DF2's tests of this slab with Cl, CO and an adatom, a finer k-mesh than the energies' moved an energy of adsorption by up to 0.01 eV (0.9%), a wider cell (where the site was the same) by 0.01 eV (0.9%), and more held layers by 0.04 eV (2.9%), where the percentages are of those energies' mean size.", "method": "Plane-wave PAW DFT in our DFT code. rev-vdW-DF2 made the structures and vibrations, from starts that learned potentials proposed, and r²SCAN+rVV10, optB88-vdW and RPBE are single points on those structures. optB88-vdW is close kin to rev-vdW-DF2, so their agreement shows little, and RPBE has no dispersion, so it binds large fragments too weakly. A star marks what is adsorbed. Each fragment is alone in its cell on a clean face, where a film that grows is crowded and rough. Energies are electronic, with no zero-point energy unless they say so. The slab is Al60Ni30, with its lowest 50 atoms held, in a cell of 1.21 nm² by 27.5 Å, with a dipole correction. Its k-mesh is 2×2 shifted for structures and 3×3 for energies, which are extrapolated from a Gaussian smearing of 0.2 eV. Each energy had a search for lower electronic states. rev-vdW-DF2's also tested for a magnet, and the other methods have spin only where it found one. Wavenumbers are with the slab held still, so by the reduced mass the stretch of a bond to one of its atoms is too low, by up to about half where that atom is much the lighter. Reactants and products are each at their lowest found, and apart, from runs that aren't among those timed here. Atoms count as bonded within 1.22 times the sum of their covalent radii plus 0.1 Å, and hollows of different stacking aren't told apart.", "search": "The learned potential PET-MAD began 18 scans and 40 guesses with the bonds half made, and refined the lowest, which it also tried at 24 other places. Another learned potential climbed from 32 copies of the lowest tops. DFT tried 4 of the lowest paths, and a lower one may exist. Moves between sites and conformers are taken to be faster than the step. One calculator jumped between all these structures, which is the likely cause of any warning on its trajectory's energy.", "known_errors": ["Against 15 barriers of small molecules on Ru, Rh, Ir and NiAl, derived from measurements (three are those of functionals that match molecular beams, one of them RPBE), the mean absolute error was 0.41 eV (46% of the mean size) in rev-vdW-DF2, 0.50 (55%) in r²SCAN+rVV10, 0.35 (39%) in optB88-vdW and 0.16 (18%) in RPBE. On average rev-vdW-DF2 put the 7 from the gas 0.56 eV (77%) too low, the 5 splittings on the surface 0.29 eV (31%) too low and the 3 recombinations 0.28 eV (22%) too high. In rev-vdW-DF2, 29 differences between them of over 0.2 eV (0.87 on average) were 58% off, and 86% had the right sign. So rev-vdW-DF2 missed our pass mark (0.2 eV and 25%, with differences under 50% off and 85% right in sign). RPBE met it. Trends between faces are barely tested. No measured case had a halogen, a precursor or a large ligand, or was on Mo or a silicide.", "In all 26 whole reactions that were checked against tabulated enthalpies (of metal halides, carbonyls and RuO₄), all four methods put the way from the gaseous precursor to the film too far uphill, by a mean 1.6 to 1.9 eV a molecule (47% to 57% of the mean size). Their spread doesn't show this error, and how it's shared among the steps is unknown.", "A random 162 steps were searched again on PET-MAD alone, about three times as hard and from another seed. In rev-vdW-DF2 its top was over 0.1 eV lower (about 14% of a typical barrier) in 24, and that much higher in 11. Only 10 of the lower ones were converged saddles that lead to the products, and those were at most 0.5 eV lower.", "As a test of the program alone, VASP made r²SCAN+rVV10 single points on the same structures for 1099 steps of smaller fragments without spin. Its barriers differed from our DFT code's by a mean 0.004 eV (0.6% of their mean size), and by at most 0.03."], "outcome": "The top is a saddle that was converged on DFT's forces, with a negative curvature along its mode. DFT relaxations from its two sides gave the structures before and after it. Those could stop at 0.05 eV/Å, so either may be a shelf and no true minimum.", "top_above_the_reactants_eV": {"rev-vdW-DF2": 0.86, "r²SCAN+rVV10": 0.99, "optB88-vdW": 0.83, "RPBE": 0.75, "range": "0.24 eV, 28% of their mean size (0.16 eV without RPBE)"}, "reaction_energy_eV": {"rev-vdW-DF2": -0.16, "r²SCAN+rVV10": -0.05, "optB88-vdW": -0.18, "RPBE": -0.17, "range": "0.13 eV, 93% of their mean size (0.13 eV without RPBE)", "signs": "agree"}, "rates": {"about": "By transition-state theory, at kT/h over the highest in free energy of the top and the two sides, with no tunnelling, diffusion or count of equivalent paths. Where two fragments meet, a constant is per site, and is to be multiplied by both coverages. The adsorbate's atoms vibrate harmonically on a rigid slab, with imaginary modes and those under 50 cm⁻¹ raised to that, which understates the entropy of what is loosely bound.", "°C": [200, 300, 400], "forward": {"rev-vdW-DF2_zero_point_change_to_the_top_eV": -0.01, "rev-vdW-DF2_prefactor_over_the_top_at_300_°C_per_s": "5.5e+13", "log10_rate_constant_per_s": {"rev-vdW-DF2": [4.6, 6.3, 7.4], "r²SCAN+rVV10": [3.2, 5.1, 6.4], "optB88-vdW": [4.8, 6.5, 7.6], "RPBE": [5.7, 7.2, 8.2], "range": [2.5, 2.1, 1.8], "range_without_RPBE": [1.6, 1.4, 1.2]}}, "backward": {"rev-vdW-DF2_zero_point_change_to_the_top_eV": 0.02, "rev-vdW-DF2_prefactor_over_the_top_at_300_°C_per_s": "4.6e+13", "log10_rate_constant_per_s": {"rev-vdW-DF2": [2.6, 4.6, 6.0], "r²SCAN+rVV10": [2.3, 4.4, 5.8], "optB88-vdW": [2.6, 4.6, 6.0], "RPBE": [3.5, 5.3, 6.6], "range": [1.2, 0.9, 0.8], "range_without_RPBE": [0.3, 0.2, 0.2]}}}, "in_rev-vdW-DF2": {"apart": {"Al(CH2CHCH2)(C2H5)*": "Al to 4 Al; C to 1 Al (×3)", "Al(CH2CHCH2)*": "Al to 4 Al; C to 1 Al (×2)", "C2H5*": "C to 1 Al"}, "along_the_path": {"before": {"eV_against_the_top_on_the_structures_mesh": -0.38, "parting_Al1–C2_Å": 2.01, "bonded": "Al to 4 Al; C to 1 Al"}, "top": {"eV_against_the_top_on_the_structures_mesh": 0.0, "parting_Al1–C2_Å": 2.67, "bonded": "Al to 4 Al; C to 1 Al"}, "after": {"eV_against_the_top_on_the_structures_mesh": -0.02, "parting_Al1–C2_Å": 3.07, "bonded": "Al to 4 Al; C to 1 Al"}}, "at_the_top": {"bonds_to_the_slab_Å": {"Al1–Al(s)": [2.59, 2.64, 2.66, 2.71], "C2–Al(s)": [2.1]}, "own_bonds_Å": {"C2–C5": 1.53, "C9–C12": 1.35, "Al1–C14": 2.03, "C12–C14": 1.48}, "bader_charge_e": -0.7, "bader_charges_e": {"Al1": 0.8, "C2": -0.68, "C5": 0.02, "C9": -0.12, "C12": -0.04, "C14": -0.59}, "work_function_eV": {"clean": 3.87, "with_it": 3.83}, "largest_move_of_a_slab_atom_Å": 0.48, "wavenumbers_cm-1": "10 50 56 71 82 102 110 161 167 187 218 240 260 386 398 514 534 650 689 820 854 916 929 965 980 982 1004 1143 1171 1183 1279 1351 1375 1383 1411 1417 1436 1573 2849 2874 2894 2938 2950 2963 3002 3018 3024 3103", "structure_Å": "Al1 0.00 0.00 1.87; C2 1.33 2.26 2.37; H3 1.17 3.36 2.35; H4 0.51 1.93 3.05; C5 2.68 1.93 3.02; H6 2.93 0.86 2.92; H7 2.71 2.19 4.09; H8 3.50 2.49 2.54; C9 -2.80 -1.88 3.12; H10 -2.22 -2.81 3.16; H11 -3.87 -1.96 2.95; C12 -2.23 -0.68 3.40; H13 -2.87 0.21 3.35; C14 -0.80 -0.42 3.68; H15 -0.66 0.41 4.39; H16 -0.28 -1.32 4.06; Al(s) -1.55 1.11 0.02; Al(s) 1.75 -0.87 0.10; Al(s) 1.15 1.90 0.32; Al(s) -0.94 -1.58 0.06"}}, "doubts": ["Some of these results are doubtful; see the notes after them."], "notes_on_the_results": {"doubts": ["On a rigid slab the saddle has no imaginary mode, so its lowest one is left out of the rates."]}, "run_times": ["a search for a fragment's poses with the learned potential PET-MAD (106 atoms): 1,337 s on 16 vCPUs (AMD EPYC).", "a search for a step's saddles with the learned potential PET-MAD (106 atoms): 2,562 s on 16 vCPUs (AMD EPYC).", "rev-vdW-DF2 search for a saddle and its ends in our DFT code, with the learned potential PET-MAD choosing the steps, 2 runs (106 atoms): 297 to 2,089 s each on 16 vCPUs (AMD EPYC, Intel Xeon).", "rev-vdW-DF2 relaxation of a slab in our DFT code (90 atoms): 31 s on 16 vCPUs (AMD EPYC).", "rev-vdW-DF2 single point on a slab in our DFT code, with a search for lower electronic states, 3 runs (90 to 106 atoms): 22 to 587 s each on 16 vCPUs (AMD EPYC, Intel Xeon).", "r²SCAN+rVV10 single point on a slab in our DFT code, with a search for lower electronic states, 2 runs (90 to 106 atoms): 209 to 298 s each on 16 vCPUs (Intel Xeon).", "optB88-vdW single point on a slab in our DFT code, with a search for lower electronic states, 2 runs (90 to 106 atoms): 50 to 123 s each on 16 vCPUs (AMD EPYC, Intel Xeon).", "RPBE single point on a slab in our DFT code, with a search for lower electronic states, 2 runs (90 to 106 atoms): 85 to 205 s each on 16 vCPUs (Intel Xeon).", "searches for saddles and their ends with a learned potential, and not DFT (106 atoms): 23 s on one shared H100.", "rev-vdW-DF2 force constants of an adsorbate by finite differences in our DFT code, 3 runs (106 atoms): 432 to 1,550 s each on 16 vCPUs (AMD EPYC, Intel Xeon)."]}